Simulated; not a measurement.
{"series": "Wet etching by H₃PO₄, with 3 further water molecules: Ga(OH)₂(H₂O) bound to an element of group V", "what_changes": "the group that leaves", "about": "These values are gathered from the members' own records, and the series may have further members that aren't given here. A pair of members is compared in the methods that have both. The methods disagree on it if two put it in opposite orders, each by more than any stated margin, and it's otherwise too close to tell if one is within that margin. Signs are counted likewise. A percentage is null where the mean size is within the margin. Agreement between methods doesn't show that they're right.", "quantities": [{"quantity": "the free-energy barrier at 25 °C, in kJ/mol, as the largest rise from the separate reactants, their complex or an intermediate", "methods_and_checks": ["Each cluster is a free molecule, whose name gives the bond that breaks after a dash, or as atoms 1 and 2 of its SMILES, and one step's rate isn't a film's etch rate. The functionals' values are def2-TZVPD single points by PySCF 2.15.1, in SMD water unless another continuum is named, on B3LYP-D4's structures, which a learned potential proposed, and with B3LYP-D4's vibrations. Any CCSD(T) is Psi4 1.11's DLPNO, with MP2's correction to the basis limit and ωB97M-V's solvation. The separate reactants are the cluster alone, and the etchant with its waters, each at 1 mol/L but for water, which is pure. Every method's barrier is along the path whose top is the lowest found by ωB97M-V, though it may start from a minimum beside that path, and every method's highest free energy is on that same path, which needn't be the lowest by the other methods. These calculations missed their check against measurements. ωB97M-V's barriers are 13 kJ/mol (17%) off on average for molecules in water, and order 49 of 53 clearly different pairs rightly, but its differences are about as far off as the measured ones are large. Against films' etch rates it's 27 kJ/mol (30%) off for Si, Ge and their compounds, and 44 (54%) too low for metals' oxides. It orders only 24 of 35 clear pairs of films rightly, and wrongly makes nitride faster than silica in dilute HF, and Ge slower than Si in H₂O₂.", "A metal starts with at most four neighbours here, fewer than it has in many solids, and so may react far more easily than its film. Its levels include its uptake of water, which is taken to be fast, so they aren't like for like with a nonmetal's. It can take up only the case's own few waters, which it shares with any second metal, so it may still have too few."], "members": [{"member": "Ga(OH)₂(H₂O)–NH₂", "note": "Binding first. The cluster's form has NH₃(Ga) and OH(Ga) in place of the named form's NH₂(Ga) and OH₂(Ga), since none was found that is clearly lower by ωB97M-V.", "ωB97M-V": 50.3, "PBE0-D3(BJ)": 56.5, "r²SCAN-D4": 51.8, "LC-ωPBE-D3(BJ)": 56.8, "ωB97M-V in C-PCM": 59.6}, {"member": "Ga(OH)₂(H₂O)–PH₂", "note": "Binding first.", "ωB97M-V": 68.9, "PBE0-D3(BJ)": 62.3, "r²SCAN-D4": 52.9, "LC-ωPBE-D3(BJ)": 56.6, "ωB97M-V in C-PCM": 72.7}, {"member": "Ga(OH)₂(H₂O)–AsH₂", "note": "Binding first.", "ωB97M-V": 73.0, "PBE0-D3(BJ)": 61.7, "r²SCAN-D4": 58.8, "LC-ωPBE-D3(BJ)": 57.6, "ωB97M-V in C-PCM": 81.9}, {"member": "Ga(OH)₂(H₂O)–SbH₂", "note": "Binding first. Its record lists a doubt.", "ωB97M-V": 91.4, "PBE0-D3(BJ)": 82.7, "r²SCAN-D4": 78.8, "LC-ωPBE-D3(BJ)": 75.5, "ωB97M-V in C-PCM": 100.0}], "agreement": {"margin": 4.0, "all methods": {"on_each_member's_sign": {"agree": 4, "disagree": 0}, "on_each_pair's_order": {"agree": 3, "disagree": 0, "too_close_to_tell": 3}}, "PBE0-D3(BJ) against ωB97M-V": {"on_each_member's_sign": {"agree": 4, "disagree": 0}, "on_each_pair's_order": {"agree": 5, "disagree": 0, "too_close_to_tell": 1}, "mean_difference": -5.1, "mean_absolute_difference_as_percent_of_the_mean_size": 11.6, "mean_absolute_difference_in_changes_between_members_as_percent_of_their_mean_size": 42.9}, "r²SCAN-D4 against ωB97M-V": {"on_each_member's_sign": {"agree": 4, "disagree": 0}, "on_each_pair's_order": {"agree": 5, "disagree": 0, "too_close_to_tell": 1}, "mean_difference": -10.3, "mean_absolute_difference_as_percent_of_the_mean_size": 15.6, "mean_absolute_difference_in_changes_between_members_as_percent_of_their_mean_size": 42.5}, "LC-ωPBE-D3(BJ) against ωB97M-V": {"on_each_member's_sign": {"agree": 4, "disagree": 0}, "on_each_pair's_order": {"agree": 3, "disagree": 0, "too_close_to_tell": 3}, "mean_difference": -9.28, "mean_absolute_difference_as_percent_of_the_mean_size": 17.7, "mean_absolute_difference_in_changes_between_members_as_percent_of_their_mean_size": 55.2}, "ωB97M-V in C-PCM against ωB97M-V": {"on_each_member's_sign": {"agree": 4, "disagree": 0}, "on_each_pair's_order": {"agree": 6, "disagree": 0}, "mean_difference": 7.65, "mean_absolute_difference_as_percent_of_the_mean_size": 10.8, "mean_absolute_difference_in_changes_between_members_as_percent_of_their_mean_size": 13.2}}}, {"quantity": "the path's highest free energy above the separate reactants at 25 °C, in kJ/mol", "methods_and_checks": ["Each cluster is a free molecule, whose name gives the bond that breaks after a dash, or as atoms 1 and 2 of its SMILES, and one step's rate isn't a film's etch rate. The functionals' values are def2-TZVPD single points by PySCF 2.15.1, in SMD water unless another continuum is named, on B3LYP-D4's structures, which a learned potential proposed, and with B3LYP-D4's vibrations. Any CCSD(T) is Psi4 1.11's DLPNO, with MP2's correction to the basis limit and ωB97M-V's solvation. The separate reactants are the cluster alone, and the etchant with its waters, each at 1 mol/L but for water, which is pure. Every method's barrier is along the path whose top is the lowest found by ωB97M-V, though it may start from a minimum beside that path, and every method's highest free energy is on that same path, which needn't be the lowest by the other methods. These calculations missed their check against measurements. ωB97M-V's barriers are 13 kJ/mol (17%) off on average for molecules in water, and order 49 of 53 clearly different pairs rightly, but its differences are about as far off as the measured ones are large. Against films' etch rates it's 27 kJ/mol (30%) off for Si, Ge and their compounds, and 44 (54%) too low for metals' oxides. It orders only 24 of 35 clear pairs of films rightly, and wrongly makes nitride faster than silica in dilute HF, and Ge slower than Si in H₂O₂.", "A metal starts with at most four neighbours here, fewer than it has in many solids, and so may react far more easily than its film. Its levels include its uptake of water, which is taken to be fast, so they aren't like for like with a nonmetal's. It can take up only the case's own few waters, which it shares with any second metal, so it may still have too few."], "members": [{"member": "Ga(OH)₂(H₂O)–NH₂", "ωB97M-V": 25.3, "PBE0-D3(BJ)": 23.6, "r²SCAN-D4": 19.0, "LC-ωPBE-D3(BJ)": 32.0, "ωB97M-V in C-PCM": 26.0}, {"member": "Ga(OH)₂(H₂O)–PH₂", "ωB97M-V": 29.9, "PBE0-D3(BJ)": 13.9, "r²SCAN-D4": 3.5, "LC-ωPBE-D3(BJ)": 16.5, "ωB97M-V in C-PCM": 23.0}, {"member": "Ga(OH)₂(H₂O)–AsH₂", "ωB97M-V": 37.5, "PBE0-D3(BJ)": 16.7, "r²SCAN-D4": 13.0, "LC-ωPBE-D3(BJ)": 20.7, "ωB97M-V in C-PCM": 36.2}, {"member": "Ga(OH)₂(H₂O)–SbH₂", "ωB97M-V": 62.5, "PBE0-D3(BJ)": 45.2, "r²SCAN-D4": 42.2, "LC-ωPBE-D3(BJ)": 45.0, "ωB97M-V in C-PCM": 64.4}], "agreement": {"margin": 4.0, "all methods": {"on_each_member's_sign": {"agree": 3, "disagree": 0, "too_close_to_tell": 1}, "on_each_pair's_order": {"agree": 3, "disagree": 2, "too_close_to_tell": 1}}, "PBE0-D3(BJ) against ωB97M-V": {"on_each_member's_sign": {"agree": 4, "disagree": 0}, "on_each_pair's_order": {"agree": 3, "disagree": 2, "too_close_to_tell": 1}, "mean_difference": -13.9, "mean_absolute_difference_as_percent_of_the_mean_size": 36.0, "mean_absolute_difference_in_changes_between_members_as_percent_of_their_mean_size": 49.2}, "r²SCAN-D4 against ωB97M-V": {"on_each_member's_sign": {"agree": 3, "disagree": 0, "too_close_to_tell": 1}, "on_each_pair's_order": {"agree": 4, "disagree": 2}, "mean_difference": -19.4, "mean_absolute_difference_as_percent_of_the_mean_size": 49.9, "mean_absolute_difference_in_changes_between_members_as_percent_of_their_mean_size": 54.1}, "LC-ωPBE-D3(BJ) against ωB97M-V": {"on_each_member's_sign": {"agree": 4, "disagree": 0}, "on_each_pair's_order": {"agree": 4, "disagree": 2}, "mean_difference": -10.2, "mean_absolute_difference_as_percent_of_the_mean_size": 35.1, "mean_absolute_difference_in_changes_between_members_as_percent_of_their_mean_size": 63.8}, "ωB97M-V in C-PCM against ωB97M-V": {"on_each_member's_sign": {"agree": 4, "disagree": 0}, "on_each_pair's_order": {"agree": 5, "disagree": 0, "too_close_to_tell": 1}, "mean_difference": -1.4, "mean_absolute_difference_as_percent_of_the_mean_size": 7.0, "mean_absolute_difference_in_changes_between_members_as_percent_of_their_mean_size": 23.8}}}, {"quantity": "the free energy of the whole reaction with the neutral reagent, between separate molecules with no explicit water at 25 °C, in kJ/mol", "methods_and_checks": ["Each cluster is a free molecule, whose name gives the bond that breaks after a dash, or as atoms 1 and 2 of its SMILES, and one step's rate isn't a film's etch rate. The functionals' values are def2-TZVPD single points by PySCF 2.15.1, in SMD water unless another continuum is named, on B3LYP-D4's structures, which a learned potential proposed, and with B3LYP-D4's vibrations. Any CCSD(T) is Psi4 1.11's DLPNO, with MP2's correction to the basis limit and ωB97M-V's solvation. The separate reactants are the cluster alone, and the etchant with its waters, each at 1 mol/L but for water, which is pure.", "Against eight measured equilibria, ωB97M-V's net reactions are 28 kJ/mol (109%) too favourable for the four in which HF replaces a borate's OH, and 6 (47%) off on average for the rest."], "members": [{"member": "Ga(OH)₂(H₂O)–NH₂", "note": "The form of [NH2][Ga]([OH])([OH])<-[OH2] that is used has NH₃(Ga) and OH(Ga) in place of the named form's NH₂(Ga) and OH₂(Ga), since none was found that is clearly lower by ωB97M-V.", "ωB97M-V": 3.7, "PBE0-D3(BJ)": 4.2, "r²SCAN-D4": 3.5, "LC-ωPBE-D3(BJ)": 6.9, "CCSD(T)": 6.1, "ωB97M-V in C-PCM": -2.4}, {"member": "Ga(OH)₂(H₂O)–PH₂", "ωB97M-V": -54.9, "PBE0-D3(BJ)": -47.9, "r²SCAN-D4": -54.7, "LC-ωPBE-D3(BJ)": -55.5, "CCSD(T)": -52.4, "ωB97M-V in C-PCM": -61.3}, {"member": "Ga(OH)₂(H₂O)–AsH₂", "ωB97M-V": -39.3, "PBE0-D3(BJ)": -33.2, "r²SCAN-D4": -40.7, "LC-ωPBE-D3(BJ)": -42.1, "CCSD(T)": -36.9, "ωB97M-V in C-PCM": -44.6}, {"member": "Ga(OH)₂(H₂O)–SbH₂", "ωB97M-V": -35.5, "PBE0-D3(BJ)": -28.1, "r²SCAN-D4": -36.8, "LC-ωPBE-D3(BJ)": -38.8, "CCSD(T)": -32.3, "ωB97M-V in C-PCM": -40.6}], "agreement": {"margin": 4.0, "all methods": {"on_each_member's_sign": {"agree": 3, "disagree": 0, "too_close_to_tell": 1}, "on_each_pair's_order": {"agree": 5, "disagree": 0, "too_close_to_tell": 1}}, "PBE0-D3(BJ) against ωB97M-V": {"on_each_member's_sign": {"agree": 3, "disagree": 0, "too_close_to_tell": 1}, "on_each_pair's_order": {"agree": 5, "disagree": 0, "too_close_to_tell": 1}, "mean_difference": 5.25, "mean_absolute_difference_as_percent_of_the_mean_size": 15.7, "mean_absolute_difference_in_changes_between_members_as_percent_of_their_mean_size": 12.0}, "r²SCAN-D4 against ωB97M-V": {"on_each_member's_sign": {"agree": 3, "disagree": 0, "too_close_to_tell": 1}, "on_each_pair's_order": {"agree": 5, "disagree": 0, "too_close_to_tell": 1}, "mean_difference": -0.675, "mean_absolute_difference_as_percent_of_the_mean_size": 2.3, "mean_absolute_difference_in_changes_between_members_as_percent_of_their_mean_size": 3.3}, "LC-ωPBE-D3(BJ) against ωB97M-V": {"on_each_member's_sign": {"agree": 3, "disagree": 0, "too_close_to_tell": 1}, "on_each_pair's_order": {"agree": 5, "disagree": 0, "too_close_to_tell": 1}, "mean_difference": -0.875, "mean_absolute_difference_as_percent_of_the_mean_size": 7.4, "mean_absolute_difference_in_changes_between_members_as_percent_of_their_mean_size": 12.1}, "CCSD(T) against ωB97M-V": {"on_each_member's_sign": {"agree": 3, "disagree": 0, "too_close_to_tell": 1}, "on_each_pair's_order": {"agree": 5, "disagree": 0, "too_close_to_tell": 1}, "mean_difference": 2.62, "mean_absolute_difference_as_percent_of_the_mean_size": 7.9, "mean_absolute_difference_in_changes_between_members_as_percent_of_their_mean_size": 1.4}, "ωB97M-V in C-PCM against ωB97M-V": {"on_each_member's_sign": {"agree": 3, "disagree": 0, "too_close_to_tell": 1}, "on_each_pair's_order": {"agree": 5, "disagree": 0, "too_close_to_tell": 1}, "mean_difference": -5.73, "mean_absolute_difference_as_percent_of_the_mean_size": 17.2, "mean_absolute_difference_in_changes_between_members_as_percent_of_their_mean_size": 2.6}}}]}